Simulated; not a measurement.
{"formula": "Sr3Pt2O6", "space_group": "C2/c", "property": "refractive index and optical absorption", "method": {"name": "r²SCAN by independent particles, moved to HSE06's gap, without excitons, local fields, phonons or spin–orbit coupling", "program": "dft", "known_error": "In our tests on 54 crystals with direct gaps over 1.2 eV, it missed the refractive index measured below the gap by 3% on average, while Abbe numbers were about a quarter too high, and absorption near the edge was often only half the measured."}, "notes": ["If p, d or f levels of Pt form a band edge, spin–orbit coupling mixes them, which can brighten a weak or forbidden transition, though not one that parity forbids.", "If this gap lies between the filled and the empty d levels of Pt, excitations within that shell can absorb light far below it.", "The onsets share the error of HSE06's gap. We have no test on such crystals, and in our tests on nine compounds of Pd, Pt or Ir without moments, none an oxide, fluoride or chloride, HSE06 missed the measured gap by 0.3 eV on average, either way.", "The remaining notes are on the crystal's structure and ground state.", "In our tests on compounds of Rh, Ir, Pd, Pt or Au with oxygen or a halogen, the gap in r²SCAN was typically 30 to 50% narrower than HSE06's, which may itself be too wide."], "caution": "Some of these results are doubtful; see the notes after them.", "structure": {"cell": {"a": 9.511, "b": 9.869, "c": 6.77, "beta": 90.96}, "sites": [["Sr", "4e", 0, 0.5913, 0.25], ["Sr", "8f", 0.1826, 0.075, 0.6258], ["Pt", "4c", 0.25, 0.25, 0], ["Pt", "4e", 0, 0.1804, 0.25], ["O", "8f", 0.054, 0.1737, 0.9585], ["O", "8f", 0.1574, 0.4324, 0.0636], ["O", "8f", 0.2148, 0.1849, 0.28]], "relaxed_in": "r²SCAN", "starting_structure": "a guess, made by putting other elements into another crystal's structure, and relaxing or resizing it with learned potentials"}, "values": {"refractive_index_at_long_wavelengths": 2.15, "electronic_permittivity": 4.6, "refractive_index_at_589_nm": 2.21, "refractive_index_at_589_nm_by_polarisation": {"at 36° from c": 2.13, "along b": 2.17, "at 35° from a": 2.32}, "birefringence_at_long_wavelengths": 0.162, "birefringence_at_589_nm": 0.186, "abbe_number": 24, "onset_of_direct_absorption_at_1_per_μm_eV": 3.78, "onset_above_band_gap_eV": 0.18, "onset_of_direct_absorption_at_10_per_μm_eV": 4.19, "direct_absorption_at_589_nm_per_μm": 0, "efficiency_of_an_ideal_solar_cell_0.5_μm_thick_by_direct_absorption_percent": 0.4}, "ground_state": {"method": "r²SCAN", "program": "dft", "energy_above_hull_meV_per_atom": 0, "magnetic_order": "none"}, "notes_on_the_results": {"notes": ["Every transition is moved up by 1.33 eV, which makes the least direct gap 3.61 eV, as in HSE06. That is also its band gap, to within 0.02 eV.", "The transition across r²SCAN's least direct gap, at Γ, is forbidden or nearly so: its Kane energy 2|p|²/m is under 0.01 eV. The first transition at that point whose mean Kane energy is 1 eV or more lies 2.46 eV higher.", "The polarisations' onsets lie close together: their spread, from where one reaches 1 per μm to where all do, is 0.05 eV.", "Up to 11 eV, the mean ε₂, smoothed, has peaks of 2.2 at 4.9 eV, 7.8 at 6.7 eV and 5.2 at 8.2 eV.", "Spin–orbit coupling, which is left out, narrows the least direct gap by 0.05 eV, and may move the onsets by as much."]}, "run_times": {"this_property": ["HSE06 single point with band energies (22 atoms, 32 k-points, bands at 2 k-points): 38 s on 16 vCPUs (AMD EPYC).", "r²SCAN single point with independent-particle optics, 2 runs (22 atoms, 48 k-points): 29 s (1 k-point for the optics, 82 empty bands) and 15 min (118 empty bands) on 4 vCPUs (AMD EPYC).", "Together these used 73 vCPU-minutes."]}}